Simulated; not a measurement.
{"formula": "Sb2(SO4)3", "space_group": "P2_1/c", "property": "Mössbauer parameters", "of": {"nucleus": "121Sb"}, "method": {"name": "r²SCAN", "program": "dft", "known_error": "In our tests its isomer shifts missed 16 measured ones by 0.5 mm/s on average, and its quadrupole couplings missed 83 measured ones of various elements, three of them Sb's, by 10% in the median."}, "notes": ["The parameters are for atoms at rest. Velocities are for the γ ray of 37.13 keV. The coupling is eQVzz, for the ground level's tabulated quadrupole moment Q of −543 mb (Stone, IAEA, INDC(NDS)-0833, 2021). A site's number counts its element's sites in the structure's order.", "The isomer shift is against InSb, from the density at the nucleus by a straight line that is fitted to the measured shifts of 16 sites. In our tests that line put InSb itself at +0.47 mm/s, and not at zero. How well it ranks similar crystals hasn't been tested.", "Spin–orbit coupling is left out, which can move the gradients at and beside Sb. In our tests it moved some heavy elements' by next to nothing, and Bi's in Bi₂Se₃ by over half.", "The remaining notes are on the crystal's structure and ground state.", "A crystal with this formula and space group has been made, but this one began from another, predicted structure, and needn't have the same arrangement of atoms.", "The gap in r²SCAN is typically 20 to 30% too narrow, by our tests.", "With spin–orbit coupling a gap in r²SCAN is usually too narrow, so it needn't be nearer the real one than the gap without."], "caution": "The crystal's structure or ground state is in some doubt; see the notes after the results.", "values": {"sites": {"Sb1": {"isomer_shift_mm_per_s": -9.27, "quadrupole_coupling_mm_per_s": 10.69, "Vzz_1e21_V_per_m2": -24.4, "asymmetry": 0.05, "Vzz_axis": "at 28° to its shortest bond (to O)"}, "Sb2": {"isomer_shift_mm_per_s": -8.98, "quadrupole_coupling_mm_per_s": 11.68, "Vzz_1e21_V_per_m2": -26.6, "asymmetry": 0.12, "Vzz_axis": "at 35° to its shortest bond (to O)"}}, "mean_isomer_shift_mm_per_s": -9.12}, "structure": {"cell": {"a": 8.447, "b": 9.516, "c": 14.452, "beta": 119.21}, "sites": [["Sb", "4e", 0.1568, 0.0122, 0.392], ["Sb", "4e", 0.3253, 0.5436, 0.5998], ["S", "4e", 0.0027, 0.1332, 0.1285], ["S", "4e", 0.2423, 0.5685, 0.1298], ["S", "4e", 0.3973, 0.2223, 0.9698], ["O", "4e", 0.0029, 0.7245, 0.8379], ["O", "4e", 0.0941, 0.0368, 0.2205], ["O", "4e", 0.0932, 0.1221, 0.0635], ["O", "4e", 0.1086, 0.5682, 0.1727], ["O", "4e", 0.1908, 0.5772, 0.438], ["O", "4e", 0.1843, 0.0488, 0.5502], ["O", "4e", 0.2011, 0.2366, 0.4051], ["O", "4e", 0.2262, 0.7013, 0.0757], ["O", "4e", 0.4209, 0.5432, 0.2182], ["O", "4e", 0.4381, 0.131, 0.9006], ["O", "4e", 0.422, 0.1382, 0.0636], ["O", "4e", 0.4919, 0.6533, 0.9938]], "relaxed_in": "r²SCAN", "starting_structure": "a calculated one from the Alexandria database"}, "ground_state": {"method": "r²SCAN", "program": "dft", "energy_above_hull_meV_per_atom": 6, "magnetic_order": "none"}, "notes_on_the_results": {"notes": ["By Löwdin's projections, Sb1's valence shell holds 1.85 s and 1.51 p electrons, of which the p orbital along the axis of Vzz holds 0.61 electrons, and the two across it 0.45 each on average; Sb2's valence shell holds 1.83 s and 1.53 p electrons, of which the p orbital along the axis of Vzz holds 0.63 electrons, and the two across it 0.45 each on average. These counts move charge from anions to cations, so they compare only between sites with like neighbours, and to about 0.03 electron. In our tests an imbalance of under 0.2 electron followed the gradient poorly. In a few test crystals an s electron was worth about −19 mm/s of shift, and a p electron +1.", "The remaining notes are on the crystal's structure and ground state.", "The crystal lies 6 meV per atom above another structure of this formula, one from OQMD in space group P2_1/c too but with its atoms arranged differently.", "The ground state's band edges weren't searched for again with spin–orbit coupling, so its gap with that may be too wide."]}, "run_times": {"this_property": ["r²SCAN single point with electric field gradients (68 atoms, 40 k-points): 58 s on 16 vCPUs (Intel Xeon).", "r²SCAN single point (68 atoms, 40 k-points): 2.4 min on 16 vCPUs (Intel Xeon).", "Together these used 53 vCPU-minutes."]}}